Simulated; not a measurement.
{"formula": "Cu2MgSiS4", "space_group": "Pmn2_1", "property": "an insulator's optical gap, which is its quasiparticle gap less the exciton's binding", "method": {"name": "G₀W₀ with the Wannier–Mott model, starting from the crystal as relaxed in r²SCAN", "program": "dft", "as_run": ["Optical gap by G₀W₀, with the Wannier–Mott model in place of the Bethe–Salpeter equation, in the DFT code, from r²SCAN's states on its structure from r²SCAN. Spin–orbit coupling, phonons and the ions' screening are left out."], "by_quantity": ["optical gap: G₀W₀ and the Wannier–Mott model, for the lowest exciton, which may be dark or indirect; with the binding by the Wannier–Mott model"], "in_general": "The lowest singlet exciton's binding energy is taken off G₀W₀'s gap from r²SCAN. Spin–orbit coupling, phonons and the ions' screening are left out. The result missed 45 measured optical gaps above 3 eV by 0.4 eV on average, against HSE06's 0.8. It averaged 0.3 eV too low above 5 eV. Those tests extrapolated the basis, where this calculation takes the DFT code's correction for it, and their errors needn't hold where compact d or f levels form a band edge. The DFT code calculates the quasiparticle levels and solves the equation. Our own scripts extrapolate both in k-points, apply the DFT code's correction for the incomplete basis, subtract the binding from the gap, and use the Wannier–Mott formula for an exciton that is too wide.", "caveats": ["No parameter was fitted to measurement, but r²SCAN is G₀W₀'s usual start here because it came nearest to measured gaps in tests, which may have included this crystal."]}, "notes": ["Optical gap by G₀W₀, with the Wannier–Mott model in place of the Bethe–Salpeter equation, in the DFT code, from r²SCAN's states on its structure from r²SCAN. Spin–orbit coupling, phonons and the ions' screening are left out."], "caution": "Some of these results are doubtful; see the notes after them.", "values": {"optical_gap_by_G₀W₀_and_the_Wannier–Mott_model_in_eV": "3.14 (with the binding by the Wannier–Mott model)", "energy_of_the_lowest_direct_exciton_by_G₀W₀_and_the_Wannier–Mott_model_in_eV": 3.14, "excess_of_the_least_direct_gap_over_the_band_gap_by_G₀W₀_before_the_exciton_in_eV": 0, "binding_energy_of_the_exciton_that_the_optical_gap_counts_in_eV": "0.08 (by the Wannier–Mott model)", "band_gap_by_G₀W₀_before_the_exciton_in_eV": 3.22, "is_found_to_have_a_dark_or_weak_lowest_exciton_with_no_bright_line_within_0.4_eV_(counted_as_no_if_its_brightness_isn't_calculated)": false}, "structure": {"cell": {"a": 7.543, "b": 6.406, "c": 6.17}, "sites": [["Cu", "4b", 0.2479, 0.1766, 0], ["Mg", "2a", 0, 0.3439, 0.4897], ["Si", "2a", 0, 0.678, 0.9919], ["S", "2a", 0, 0.3587, 0.889], ["S", "2a", 0, 0.6953, 0.3389], ["S", "4b", 0.2284, 0.8379, 0.8691]], "relaxed_in": "r²SCAN", "starting_structure": "a measured one from the Crystallography Open Database"}, "notes_on_the_results": {"notes": ["Band gap by G₀W₀: 3.22 eV, direct, at Γ.", "The bands' curvature at r²SCAN's least direct gap suggests an exciton with a radius of 15 Å, too wide for the equation's k-meshes, so the equation wasn't tried. The Wannier–Mott model stands in, with r²SCAN's masses and an electronic permittivity of 6.03 by perturbation theory. It gives a binding energy of 0.08 eV. The exciton's brightness isn't calculated.", "Optical gap: 3.14 eV, with a numerical error of about 0.25 eV. That error's share from the basis isn't measured for this crystal, but is taken as 40% of G₀W₀'s correction for it, and at least 0.25 eV.", "The compact d levels of Cu converge very slowly with the basis in GW, so where they form a band edge, the gap rests on the DFT code's correction for that basis, and may be off by a few tenths of an eV."], "on_the_method": {"caveats": ["The bands' curvature at r²SCAN's least direct gap suggests an exciton with a radius of 15 Å, too wide for the equation's k-meshes, so the equation wasn't tried. The Wannier–Mott model stands in, with r²SCAN's masses and an electronic permittivity of 6.03 by perturbation theory. It gives a binding energy of 0.08 eV.", "The compact d levels of Cu converge very slowly with the basis in GW, so where they form a band edge, the gap rests on the DFT code's correction for that basis, and may be off by a few tenths of an eV."], "uncertainty_of_the_calculation": {"optical gap": "0.25 eV"}}}, "run_times": {"this_calculation": ["G₀W₀@r²SCAN quasiparticle energies with their ground state (16 atoms, 8 k-points, 753 bands, 100 eV screening cutoff): 52 s on 4 vCPUs (AMD EPYC).", "G₀W₀@r²SCAN quasiparticle energies with their ground state (16 atoms, 16 k-points, 753 bands, 100 eV screening cutoff): 39 s on 16 vCPUs (AMD EPYC).", "G₀W₀@r²SCAN quasiparticle energies without the basis correction, with their ground state (16 atoms, 16 k-points, 753 bands, 100 eV screening cutoff): 2.4 min on 4 vCPUs (Intel Xeon).", "G₀W₀@r²SCAN quasiparticle energies with the basis correction, with their ground state (16 atoms, 16 k-points, 470 bands, 101 eV screening cutoff): 2.1 min on 4 vCPUs (Intel Xeon).", "r²SCAN single point with band energies (16 atoms, 36 k-points, bands at 2 k-points): 8 s on 4 vCPUs (AMD EPYC).", "r²SCAN single point with band energies (16 atoms, 150 k-points, bands at 53 k-points): 17 s on 16 vCPUs (Intel Xeon).", "r²SCAN DFPT permittivity and Born charges with their ground state (16 atoms, 72 k-points, 480-point k-mesh for the field's response in a reduced basis): 6.5 min on 16 vCPUs (AMD EPYC).", "Together these used 2.3 vCPU-hours."]}}